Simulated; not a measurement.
{"formula": "KGdNb6Cl18", "space_group": "R3", "property": "Mössbauer parameters", "of": {"nucleus": "155Gd"}, "method": {"name": "r²SCAN+rVV10", "program": "dft", "known_error": "In our tests its isomer shifts missed 17 measured ones by 0.02 mm/s on average, of a range of 0.7."}, "notes": ["The parameters are for atoms at rest. Velocities are for the γ ray of 86.5 keV. The coupling is eQVzz, for the ground level's tabulated quadrupole moment Q of +1270 mb (Stone, IAEA, INDC(NDS)-0833, 2021).", "The isomer shift is against a source in SmPd₃, from the density at the nucleus by a straight line that is fitted to the measured shifts of 17 sites. Thirteen of those sites are in closely related silicides, and none is in an oxide. In our tests on three metals, Vzz was 0.4 to 1.6 times the measured one.", "Spin–orbit coupling is left out, which can move the gradients at and beside Gd. In our tests it moved some heavy elements' by next to nothing, and Bi's in Bi₂Se₃ by over half.", "The gradients are those of the magnetic state, whose order, uneven filling of the orbitals or slight distortion can give a site a gradient or an asymmetry that the structure's symmetry forbids.", "The remaining notes are on the crystal's structure and ground state.", "The gap of a halide in r²SCAN+rVV10 is typically 25 to 35% too narrow, by our tests.", "r²SCAN+rVV10 can choose the wrong magnetic order, or give one to a crystal that really has none."], "caution": "The crystal's structure or ground state is in some doubt; see the notes after the results.", "structure": {"cell": {"a": 9.247, "c": 25.455}, "sites": [["K", "3a", 0, 0, -0.0007], ["Gd", "3a", 0, 0, 0.2765], ["Nb", "9b", 0.0379, 0.1975, 0.8244], ["Nb", "9b", 0.1749, 0.7058, 0.3981], ["Cl", "9b", 0.0354, 0.2526, 0.2177], ["Cl", "9b", 0.0457, 0.2331, 0.6675], ["Cl", "9b", 0.0571, 0.2454, 0.4451], ["Cl", "9b", 0.1177, 0.7062, 0.0047], ["Cl", "9b", 0.145, 0.7228, 0.7772], ["Cl", "9b", 0.1456, 0.7117, 0.555]], "relaxed_in": "r²SCAN+rVV10", "starting_structure": "a calculated one from the Materials Project"}, "values": {"sites": {"Gd": {"isomer_shift_mm_per_s": 0.54, "quadrupole_coupling_mm_per_s": -0.43, "Vzz_1e21_V_per_m2": -0.97, "asymmetry": 0, "Vzz_axis": "along c"}}}, "ground_state": {"method": "r²SCAN+rVV10", "program": "dft", "energy_above_hull_meV_per_atom": 0, "magnetic_order": "ferromagnetic", "kind_of_order_is_decided_in_this_method": false}, "notes_on_the_results": {"notes": ["No hyperfine field is given, since in our tests at Eu and Gd its contact part was 3 to 8 times the whole measured field.", "The remaining notes are on the crystal's structure and ground state.", "The magnetic order is undecided, since the lowest states are too close to rank with confidence. The spins lie 9.2 Å or more apart and hardly couple, so they would be paramagnetic at all but the lowest temperatures."]}, "run_times": {"this_property": ["r²SCAN+rVV10 single point with electric field gradients (26 atoms, 4×4×4 k-mesh, spin-polarised): 2.9 min on 16 vCPUs (Intel Xeon)."]}}